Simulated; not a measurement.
{"formula": "LaGaO3", "space_group": "Pnma", "property": "doping limits", "method": {"name": "r²SCAN supercells of the charged native defects, at one k-point, corrected for their size, and set against HSE06's band edges", "program": "VASP 6.6.1, with our DFT code for the band edges and the permittivity, and pydefect 0.10.1 for the correction", "known_error": "Where two crystals' limits differed by 0.75 eV or more, the one with the lower value had reached the higher measured carrier density in 26 of 26 p-type pairs, mostly against three oxides, and 36 of 47 n-type ones, and in wide gaps the limits can be too hopeful by 0.7 eV or more."}, "notes": ["The limits are from vacancies of La, Ga and O; interstitial La, Ga and O; the antisites O on La, O on Ga, La on O, Ga on O and Ga on La. Net charges are in brackets, with any spin. With its electrons paired, each is taken at its usual charges, or, if it has none, at growing charges of both signs, up to one that is too great for it, and beyond 4 only as far as its ions' full charges lead. Unpaired electrons are tried where one of those states has a level for them. A listed state needn't be the defect's stable one anywhere in the gap, and at a high charge may include carriers that the host traps beside it. The supercell has 80 atoms, and its images lie 11.0 Å apart. There, at one mean-value k-point, away from Γ, VASP relaxed 91 defect structures with PBEsol, and then, with r²SCAN, each defect's best at each charge that it held. A relaxation stops, often at its first step in the second functional, once it is predicted to gain under 4 meV more in the first or 8 meV in the second, and that gain is counted. One that runs out of steps may have up to 50 meV left. The size correction (after Kumagai and Oba) uses a static permittivity of 25 to 31 by axis.", "A limit is the Fermi level at which the first of these native defects costs nothing, and says nothing of whether a dopant dissolves or is shallow.", "The remaining notes are on the crystal's structure and ground state.", "The gap in r²SCAN is typically 20 to 30% too narrow, by our tests."], "caution": "Some of these results are doubtful; see the notes after them.", "structure": {"cell": {"a": 5.501, "b": 7.782, "c": 5.523}, "sites": [["La", "4c", 0.0203, 0.25, 0.4947], ["Ga", "4a", 0, 0, 0], ["O", "4c", -0.0086, 0.25, 0.9307], ["O", "8d", 0.2262, 0.5371, 0.7267]], "relaxed_in": "r²SCAN", "starting_structure": "a measured one from the Crystallography Open Database"}, "values": {"host_band_gap_eV": 5.42, "p_type_limit_above_valence_band_eV": 1.09, "n_type_limit_below_conduction_band_eV": 1.11, "growth_for_these_limits": "the best for each doping"}, "ground_state": {"method": "r²SCAN", "program": "our DFT code", "energy_above_hull_meV_per_atom": 0, "magnetic_order": "none"}, "notes_on_the_results": {"notes": ["Aligned by the mean electrostatic potential, HSE06's valence-band top lies 0.76 eV below r²SCAN's, and its conduction-band bottom 0.27 eV above r²SCAN's, whose gap is 4.38 eV with the supercell's settings. The chemical potentials are bounded by the crystal's competing phases, calculated in our DFT code with r²SCAN at 0 K, and by O₂ at 1000 K and 1 bar, with free energies from CODATA and the NIST-JANAF tables. Any lower form of its own formula is ignored.", "p-type limit: 1.09 eV, counted from the valence-band top into the gap. With the Fermi level there, the O vacancy (2+) costs nothing. This is in the growth that favours p-type doping most, with chemical potentials, counted from the elements at 0 K, of −7.95 eV for La, −3.58 eV for Ga and −1.10 eV for O, in equilibrium with O₂ gas at 1000 K and 1 bar and solid La₃Ga₅O₁₂ from the Materials Project.", "In that growth, with the Fermi level at the valence-band top, the formation energies, in the order in which the donors would pin it, are −2.18 eV for the O vacancy (2+), −0.98 eV for Ga on O (5+), 0.16 eV for interstitial Ga (3+), 0.80 eV for Ga on O (4+, spin 1/2), 1.70 eV for La on O (5+), 2.11 eV for Ga on O (3+), 1.09 eV for the O vacancy (+, spin 1/2), 5.20 eV for La on O (4+, spin 1/2), 4.42 eV for interstitial La (3+), 3.68 eV for interstitial Ga (2+, spin 1/2), 5.39 eV for O on Ga (2+, spin 1/2), 5.84 eV for Ga on O (2+, spin 1/2), 8.92 eV for La on O (3+, spin 1), 8.50 eV for interstitial La (2+, spin 1/2), 6.14 eV for O on Ga (+), 12.78 eV for La on O (2+, spin 1/2), 7.12 eV for interstitial Ga (+), 8.98 eV for Ga on O (+) and 17.59 eV for La on O (+). Around the O vacancy (2+), its 2 nearest Ga (at first 1.98 Å away) move about 0.15 Å outwards.", "n-type limit: 1.11 eV, counted from the conduction-band bottom into the gap. With the Fermi level there, the Ga vacancy (3−) costs nothing. This is in the growth that favours n-type doping most, with chemical potentials, counted from the elements at 0 K, of −3.82 eV for La, 0.00 eV for Ga and −3.67 eV for O, in equilibrium with elemental Ga and solid La₄Ga₂O₉ from the Materials Project.", "In that growth, with the Fermi level at the conduction-band bottom, the formation energies, in the order in which the acceptors would pin it, are −3.33 eV for the Ga vacancy (3−), −3.22 eV for the La vacancy (3−), −0.83 eV for Ga on La (2−), −1.80 eV for O on Ga (5−), −1.25 eV for O on La (5−), 0.52 eV for O on Ga (4−, spin 1/2), 1.07 eV for O on La (4−, spin 1/2), 0.89 eV for interstitial O (2−), 2.36 eV for O on Ga (3−), 1.60 eV for the Ga vacancy (2−, spin 1/2), 2.56 eV for O on La (3−), 1.84 eV for the La vacancy (2−, spin 1/2), 1.14 eV for Ga on La (−, spin 1/2), 5.52 eV for Ga on O (3−), 5.40 eV for O on La (2−, spin 1/2), 5.59 eV for Ga on O (2−, spin 1/2), 5.71 eV for O on Ga (2−, spin 1/2), 3.58 eV for interstitial O (−, spin 1/2), 6.34 eV for Ga on O (−), 8.76 eV for O on La (−), 9.41 eV for O on Ga (−) and 14.05 eV for La on O (−). For a lower form of O on Ga (5−) there is only a rough estimate from PBEsol, by which it would pin the Fermi level later. Around the Ga vacancy (3−), its 6 nearest O (at first 1.98 Å away) move about 0.15 Å outwards.", "HSE06 often falls short in a gap this wide. DD-RSH-CAM, a hybrid whose exact exchange follows the crystal's screening in r²SCAN, puts the band edges 6.5 eV apart, by our DFT code and without spin–orbit coupling. In oxides that is often 0.5 eV or more too wide. With its edges in place of HSE06's, the same defects would give a p-type limit of 1.77 eV and an n-type limit of 1.48 eV. In our tests on four oxides and nitrides, published n-type limits lay within about 0.2 eV of DD-RSH-CAM's, and three p-type ones between the two hybrids'.", "O on La (+) and O on Ga (3+) are left out, since each doesn't hold that charge here, and takes electrons from the valence band or from distant atoms. La on O (3−) and La on O (2−) are left out, since each doesn't hold that charge here, and gives electrons to the conduction band or to distant atoms. Whether a defect holds a charge was tested only in PBEsol or r²SCAN, so a state that is left out might be held with the Fermi level between r²SCAN's band edge and HSE06's. One of the runs for O on La (5−) gave no usable energy, so a cheaper form may have been missed. A hole or an electron in a wide orbital that is made of a band's own states is taken to move with that band's edge from r²SCAN to HSE06. The formation energies above include that change, which is 0.76 eV for the La vacancy (2−, spin 1/2) and 0.76 eV for the Ga vacancy (2−, spin 1/2)."]}, "run_times": {"this_property": ["Our DFT code, r²SCAN single point (20 atoms, 36 k-points): 8 s on 4 vCPUs (AMD EPYC).", "Our DFT code, HSE06 single point with band energies (20 atoms, 24 k-points, bands at 4 k-points): 86 s on 16 vCPUs (AMD EPYC).", "Our DFT code, r²SCAN single point with band energies (20 atoms, 72 k-points, bands at 4 k-points): 15 s on 4 vCPUs (AMD EPYC).", "Our DFT code, r²SCAN DFPT Γ-point phonons, permittivity and Born charges with their ground state (20 atoms, 36 k-points, further k-points of its own for the field's response): 46 s on 16 vCPUs (AMD EPYC).", "pydefect, finite-size charge corrections, 134 runs: 2 to 4 s each on 4 vCPUs, summing to 6.2 min.", "Our DFT code, r²SCAN DFPT permittivity and Born charges with their ground state (20 atoms, 36 k-points, further k-points of its own for the field's response): 10 s on 16 vCPUs (AMD EPYC).", "Our DFT code, RPA@r²SCAN dielectric matrix at one q-point with its ground state (20 atoms, 2 k-points, 986 empty bands, 150 eV screening cutoff): 18 s on 16 vCPUs (AMD EPYC).", "Our DFT code, DD-RSH-CAM single point (20 atoms, 24 k-points): 72 s on 16 vCPUs (Intel Xeon).", "Our DFT code, DD-RSH-CAM's screened stand-in single point with band energies (20 atoms, 24 k-points, bands at 4 k-points): 4.3 min on 16 vCPUs (AMD EPYC).", "Its runs, timed or not, include those on the perfect crystal, and any on an element, but not those behind its hull of competing phases."]}}